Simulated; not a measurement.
{"formula": "LaSc2Fe9", "space_group": "R-3m", "property": "magnetic moments under pressure", "method": {"name": "r²SCAN, from cells of slightly less and more volume with the shape and atoms relaxed, at 0 K", "program": "dft", "known_error": "In our tests of r²SCAN on three strongly magnetic metals, the net moment's fall with pressure was within 12% of the measured one in two of them, but three times too small in YFe₂, and in 29 crystals whose d ln m/d ln V was 1 or more, another meta-GGA found no magnetic order in half, and typically differed by a factor of two in the rest."}, "notes": ["The remaining notes are on the crystal's structure and ground state.", "r²SCAN puts the magnetic metals Cr, Fe and Co too low in energy beside many of their compounds, so one that has been made can seem unstable, most of all where that element is among its competing phases.", "r²SCAN can give a metal moments that are too large, or that the real one lacks, and can choose the wrong order."], "structure": {"cell": {"a": 5.061, "c": 24.374}, "sites": [["La", "3a", 0, 0, 0], ["Sc", "6c", 0, 0, 0.1442], ["Fe", "3b", 0, 0, 0.5], ["Fe", "6c", 0, 0, 0.333], ["Fe", "18h", 0.1665, 0.8335, 0.2477]], "relaxed_in": "r²SCAN", "starting_structure": "a guess, made by putting other elements into a known structure and scaling its cell"}, "values": {"log_moment_slope_with_log_volume": 0.73, "hydrostatic_bulk_modulus_GPa": 115}, "ground_state": {"method": "r²SCAN", "program": "dft", "energy_above_hull_meV_per_atom": 69, "magnetic_order": "ferrimagnetic"}, "notes_on_the_results": {"notes": ["With 2% less and more volume (steps of 0.02 in ln V), and the shape and atoms relaxed, in the same magnetic order, the pressure changes by +2.41 and −2.21 GPa, which is a bulk modulus of 115 GPa. Each 1% of volume changes a by 0.36% and c by 0.28%.", "The integral of the spin density's size, which is 2.35 μB per atom, changes by −1.47% when squeezed and by +1.44% when stretched, so d ln m/d ln V is 0.73. The net moment changes by −0.155 and +0.140 μB per formula unit."]}, "run_times": {"this_property": ["r²SCAN relaxation in a fixed cell, 7 runs (12 atoms, 500 k-points, spin-polarised): from 28 s to 45 s (both of those: 3 steps) on 16 vCPUs (Intel Xeon), summing to 4.2 min."]}}